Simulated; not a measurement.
{"formula": "Zn2InO2(PO4)", "space_group": "C2/c", "property": "lattice thermal conductivity", "of": {"temperature_K": 300}, "method": {"name": "harmonic phonons by finite displacements in r²SCAN", "program": "Our DFT code for the forces and phonopy 4.13 for the interpolation, with our own scripts for the force constants and sums", "known_error": "In our tests of r²SCAN, 11 of 136 crystals with a measured structure had an imaginary mode, and in 7 crystals whose lowest mode was at 20i to 73i cm⁻¹, VASP's lay within 9 cm⁻¹ of it."}, "notes": ["Wavevectors q are in the reciprocal axes of the conventional cell.", "The remaining notes are on the crystal's structure and ground state.", "The gap in r²SCAN is typically 20 to 30% too narrow, by our tests."], "values": {"conductivity_W_per_m_K": null}, "structure": {"cell": {"a": 11.473, "b": 6.41, "c": 6.545, "beta": 105.05}, "sites": [["Zn", "8f", 0.2326, 0.0837, 0.1397], ["In", "4e", 0, 0.8083, 0.25], ["P", "4e", 0, 0.3308, 0.25], ["O", "8f", 0.039, 0.1817, 0.0942], ["O", "8f", 0.1018, 0.4732, 0.3688], ["O", "8f", 0.1861, 0.1319, 0.8147]], "relaxed_in": "r²SCAN", "starting_structure": "a calculated one from the Alexandria database"}, "ground_state": {"method": "r²SCAN", "program": "our DFT code", "energy_above_hull_meV_per_atom": 36, "magnetic_order": "none"}, "notes_on_the_results": {"notes": ["No conductivity was calculated, since the Boltzmann equation needs every phonon to be real.", "There are imaginary modes at 6 of the 6 wavevectors that were calculated. The lowest calculated mode is 115i cm⁻¹ at the zone-boundary point q = (1, 0, 0). It has 85% of its kinetic energy on O. O moves furthest. So the crystal would distort at 0 K, unless zero-point motion prevents it. Heat can make such a structure stable, which harmonic phonons can't show."]}, "run_times": {"this_property": ["Our DFT code, r²SCAN single point (20 atoms, 120 k-points): 26 s on 4 vCPUs (Intel Xeon).", "Our DFT code, r²SCAN single point, 139 runs: from 10 s (20 atoms, 120 k-points) to 73 s (40 atoms, 60 k-points) on 16 vCPUs (Intel Xeon), summing to 89 min.", "Our DFT code, r²SCAN DFPT permittivity and Born charges with their ground state (20 atoms, 72 k-points, further k-points of its own for the field's response): 24 s on 16 vCPUs (Intel Xeon).", "phonopy, phonon spectrum and thermal properties from given force constants (20 atoms): 32 s on 4 vCPUs (Intel Xeon).", "phonopy, phonon density of states from given force constants (20 atoms): 14 s on 4 vCPUs (Intel Xeon).", "Together these used 24 vCPU-hours."]}}